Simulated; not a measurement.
{"what": "The passage of one K atom through monolayer InSe with one Se vacancy in the upper face.", "series": ["Metals through monolayer InSe with one Se vacancy in the upper face (the metal changes)", "K through openings in monolayer InSe (the opening changes)", "K through sheets with one chalcogen vacancy in the upper face (the sheet changes)"], "method": "Plane-wave PAW DFT in our DFT code, with a smooth cutoff about 450 eV, Gaussian smearing of 0.01 eV, a dipole correction and a search for lower electronic states at each minimum and top. Structures, and every value that names no other method, are from r²SCAN+rVV10 on Γ alone, at its own lattice constant. The values of HSE06+rVV10, rev-vdW-DF2, RPBE are single points at those structures, and not their own minima or saddles. HSE06's rVV10 has our DFT code's own fitted damping. RPBE has no dispersion. Each value under energies includes the change that r²SCAN+rVV10 gave on a Γ-centred 3×3 k-mesh. The periodic cell is neutral, with one guest, and the sheet free-standing, with no substrate, metal film or field. Energies are static, with no zero-point or thermal terms, and with collinear spin and no spin–orbit coupling.", "search": "The learned potential PET-MAD-S 1.6 proposed the structures: it dropped the atom on up to ten spots of each face (or of one, where they're alike) and put it at 16 random places in the sheet, all within 2.9 Å of the defect's middle, and relaxed 7 ways through, of which 2 had their minima relaxed in DFT. The minima and tops given here were then relaxed in r²SCAN+rVV10, with every atom free and the cell fixed, the tops by a climbing elastic band. The atom was also dropped into the widest channel in r²SCAN+rVV10 itself. The path is the lowest over all those hops, which may be joined through copies by symmetry. Hops that looked far lower than the highest weren't climbed. No path was tried on which the atom stays behind in place of one of the sheet's, so a lower route may exist. The landings and the path were chosen on the coarser k-mesh. In choosing the deepest minimum, two more within 0.15 eV of the lowest were also compared on the finer one.", "lab_check": "The barriers are unchecked, as we found no measured one for a metal's passage through a known opening. Against related measurements, mostly on supported sheets or bulk crystals, r²SCAN+rVV10 missed two of our marks. Taking a top under the free atom's energy plus 0.3 eV as passable, it gave 4 of 5 reported outcomes (3 of them inferred with DFT's help), but not the only one that was blocked, Au at bilayer silica. For K on graphene it gave a binding 46% (0.46 eV) stronger, and a height just over 7% lower, than those on graphite, against marks of 25% and 7%. It met our marks on 6 bond lengths in graphene's holes (1.2% off on average; 4 are EXAFS fits of N-doped carbon powders) and on adatoms' sites and magnetism (5 of 6 right, but not Co's site).", "known_errors": "The search can miss a lower path or minimum. A second one, with other random starts and twice the effort, moved 5 of 58 random cases' barriers by over 0.1 eV: one down by 0.4 eV (53%), and four up by 8 to 14%. Another learned potential led DFT to a barrier over 0.1 eV lower in 2 of 27 (by 4 to 5%), and to such a deeper minimum in 1 of 28 (by 7% of its binding). Cells about twice as large moved 10 barriers by 0.05 eV on average (1.5% of their mean, but 45% of the smallest), and their binding energies by up to 7%, though the cases that depend most on the k-mesh weren't among them. In 4 cases VASP, on the same structures, differed by up to 0.02 eV in the barrier (at most 8%) and up to 0.13 eV in the binding energy (29% of that one).", "definitions": "A minimum counts if the guest has pulled none of the sheet's atoms from its place and lies within 3.7 Å of the defect's axis, or else only where no other was found. A landing is the lowest such one that an atom dropped from that side relaxed into, which can lie within the sheet, or at which the proposed paths stopped at over 3.2 Å from the middle on that side, if the way from there has the same top. A barrier is the path's top over that landing, so it leaves out the energy to get away again afterwards. The binding energy is the free atom's and the empty sheet's, less that of the deepest minimum that counts, which needn't lie on the path. A height is over the sheet's middle plane, as that lies about the atom. The solid metal is bcc K. An atom is out of its place if it has lost over half of its bonds or, except at a landing, if the guest has taken its site. Such exchanges weren't searched for, and can lie much deeper.", "empty_sheet": {"cell": "In32Se31", "unstrained_lattice_constant_A": 4.007, "faces_are_alike": false, "widest_straight_channel_radius_to_the_nuclei_A": 2.16, "cell_moment_muB": {"r²SCAN+rVV10": 0.0, "HSE06+rVV10": 0.0, "rev-vdW-DF2": 0.0, "RPBE": 0.0}, "highest_filled_and_lowest_empty_level_from_the_upper_vacuum_eV": {"r²SCAN+rVV10": [-5.92, -4.2], "HSE06+rVV10": [-6.11, -4.07]}, "about": "This is the lowest form that was found from starts near the plain cut. One whose atoms have hopped to other sites could be lower.", "largest_move_as_the_opening_relaxed_A": 0.35}, "free_atom_moment_muB": {"r²SCAN+rVV10": 1.0, "HSE06+rVV10": 1.0, "rev-vdW-DF2": 1.0, "RPBE": 1.0}, "energies": {"barrier_from_above_eV": {"r²SCAN+rVV10": 3.13, "HSE06+rVV10": 3.03, "rev-vdW-DF2": 2.85, "RPBE": 3.13}, "barrier_from_below_eV": {"r²SCAN+rVV10": 3.35, "HSE06+rVV10": 3.24, "rev-vdW-DF2": 3.1, "RPBE": 3.35}, "binding_energy_eV": {"r²SCAN+rVV10": 2.5, "HSE06+rVV10": 2.38, "rev-vdW-DF2": 2.23, "RPBE": 1.89}, "top_over_the_free_atom_eV": {"r²SCAN+rVV10": 0.85, "HSE06+rVV10": 0.86, "rev-vdW-DF2": 0.87, "RPBE": 1.46}, "deepest_minimum_over_the_solid_metal_eV": {"r²SCAN+rVV10": -1.58}, "top_over_the_solid_metal_eV": {"r²SCAN+rVV10": 1.77}, "deepest_minimum_over_an_adatom_on_the_perfect_sheet_eV": {"r²SCAN+rVV10": -0.83, "HSE06+rVV10": -0.8, "rev-vdW-DF2": -0.51, "RPBE": -0.61}, "top_over_an_adatom_on_the_perfect_sheet_eV": {"r²SCAN+rVV10": 2.52, "HSE06+rVV10": 2.44, "rev-vdW-DF2": 2.59, "RPBE": 2.74}}, "agreement": {"barrier_from_above": "The 4 functionals span 0.28 eV (9% of r²SCAN+rVV10's value), and agree on the sign.", "binding_energy": "The 4 functionals span 0.61 eV (24% of r²SCAN+rVV10's value), and agree on the sign.", "top_over_the_free_atom": "The 4 functionals span 0.61 eV (72% of r²SCAN+rVV10's value), and agree on the sign."}, "rates": {"about": "log₁₀ of the passages a second of an atom at the upper landing, by Arrhenius's law with an assumed, and not calculated, attempt frequency of 10¹³ per second. It leaves out getting away on the far side, and the atom's leaving by easier ways.", "at_100_C": {"r²SCAN+rVV10": -29.3, "HSE06+rVV10": -27.9, "rev-vdW-DF2": -25.5, "RPBE": -29.3, "spread_in_decades": 3.8}, "at_400_C": {"r²SCAN+rVV10": -10.4, "HSE06+rVV10": -9.7, "rev-vdW-DF2": -8.3, "RPBE": -10.4, "spread_in_decades": 2.1}}, "landing_from_above": {"height_A": 4.59, "nearest_neighbours_A": {"Se": [3.26, 3.27]}, "guest_hirshfeld_moment_muB": 0.01, "guest_bader_charge_e": 0.88, "largest_move_of_a_sheet_atom_A": 0.3, "cell_moment_muB": {"r²SCAN+rVV10": 1.0, "HSE06+rVV10": 1.0, "rev-vdW-DF2": 1.0, "RPBE": 1.0}, "highest_filled_and_lowest_empty_level_from_the_upper_vacuum_eV": {"r²SCAN+rVV10": [-4.06, -3.58], "HSE06+rVV10": [-4.18, -3.5]}}, "landing_from_below": {"height_A": -4.94, "nearest_neighbours_A": {"Se": [3.21, 3.23, 3.24]}, "guest_hirshfeld_moment_muB": 0.0, "guest_bader_charge_e": 0.88, "largest_move_of_a_sheet_atom_A": 0.37, "cell_moment_muB": {"r²SCAN+rVV10": 1.0, "HSE06+rVV10": 1.0, "rev-vdW-DF2": 1.0, "RPBE": 1.0}, "highest_filled_and_lowest_empty_level_from_the_upper_vacuum_eV": {"r²SCAN+rVV10": [-4.94, -4.47], "HSE06+rVV10": [-5.05, -4.38]}}, "top_of_the_path": {"height_A": -1.85, "nearest_neighbours_A": {"Se": [2.87, 3.07, 3.12], "In": [2.98, 3.28, 3.45]}, "guest_hirshfeld_moment_muB": 0.02, "guest_bader_charge_e": 0.75, "sheet_bonds_opened": ["In–Se from 2.65 to 5.82 Å"], "largest_move_of_a_sheet_atom_A": 1.91, "cell_moment_muB": {"r²SCAN+rVV10": 1.0, "HSE06+rVV10": 1.0, "rev-vdW-DF2": 1.0, "RPBE": 1.0}, "highest_filled_and_lowest_empty_level_from_the_upper_vacuum_eV": {"r²SCAN+rVV10": [-5.18, -4.73], "HSE06+rVV10": [-5.3, -4.64]}, "energy_of_bending_the_sheet_alone_eV": 3.38}, "path": {"about": "From above to below, in r²SCAN+rVV10, without the finer mesh. Energies count from the landing from above, and the images' include the smearing's entropy.", "steps": [{"minimum_eV": 0.0, "height_A": 4.59, "nearest_neighbours_A": {"Se": [3.26, 3.27]}}, {"hop": "climbed", "top_eV": 2.52, "images_height_A": [4.59, 4.52, 4.34, 3.36, 2.38, 1.07, 0.39, 0.09, -0.04], "images_eV": [0.0, 0.08, 0.28, 0.76, 1.59, 2.28, 2.35, 2.52, 2.17], "images_cell_moment_muB": [1.0, 1.0, 1.0, 1.0, 1.0, 1.0, 1.0, 1.0, 1.0]}, {"minimum_eV": 2.17, "height_A": -0.04, "nearest_neighbours_A": {"In": [3.01, 3.01, 3.04, 3.05, 3.06, 3.06], "Se": [3.3, 3.3, 3.33, 3.39, 3.39]}}, {"hop": "climbed", "top_eV": 2.97, "images_height_A": [-0.04, -0.22, -0.67, -0.88, -1.85, -3.75, -4.89, -5.08, -4.94], "images_eV": [2.17, 2.65, 2.85, 2.73, 2.97, 2.05, 0.55, -0.21, -0.24], "images_cell_moment_muB": [1.0, 1.0, 1.0, 1.0, 1.0, 1.0, 1.0, 1.0, 1.0], "its_dips_relaxed": [{"minimum_eV": 2.72, "height_A": -0.87, "nearest_neighbours_A": {"In": [2.95, 3.29, 3.37, 3.6, 3.64], "Se": [2.98, 3.21, 3.25, 3.4]}}]}, {"minimum_eV": -0.24, "height_A": -4.94, "nearest_neighbours_A": {"Se": [3.21, 3.23, 3.24]}}], "crosses_this_far_from_the_axis_A": 2.2}, "structures": {"about": "Cartesian positions in Å, from r²SCAN+rVV10, of the guest and of 24 of the sheet's atoms about its way.", "cell": [[16.03, 0.0, 0.0], [-8.015, 13.882, 0.0], [0.0, 0.0, 19.0]], "empty": ["In -1.70 0.98 1.35", "In -1.94 1.12 -1.46", "Se 0.00 0.00 -2.88", "In -3.98 4.58 1.42", "In -4.00 4.61 -1.37", "Se -1.94 3.34 2.62", "Se -2.00 3.47 -2.66", "In 0.00 -1.97 1.35", "In 0.00 -2.24 -1.46", "In 1.70 0.98 1.35", "In 1.94 1.12 -1.46", "Se 3.86 0.01 2.62", "Se 4.01 0.00 -2.66", "In 0.00 4.62 1.38", "In 0.00 4.64 -1.40", "Se 1.94 3.34 2.62", "Se 2.00 3.47 -2.66", "In -5.96 1.16 1.42", "Se -3.86 0.01 2.62", "Se -4.01 0.00 -2.66", "In -4.00 -2.31 1.38", "In -4.02 -2.32 -1.40", "Se -1.92 -3.35 2.62", "Se -2.01 -3.47 -2.66"], "landing_from_above": ["K -0.02 1.51 4.47", "In -1.91 0.79 1.27", "In -2.01 1.15 -1.52", "Se 0.00 0.04 -2.85", "In -4.02 4.60 1.40", "In -4.00 4.63 -1.39", "Se -1.97 3.25 2.52", "Se -2.03 3.51 -2.74", "In 0.01 -1.68 1.42", "In 0.00 -2.17 -1.36", "In 1.91 0.78 1.27", "In 2.00 1.15 -1.52", "Se 4.04 -0.01 2.69", "Se 4.06 -0.03 -2.72", "In 0.00 4.53 1.30", "In 0.00 4.61 -1.48", "Se 1.96 3.24 2.52", "Se 2.03 3.51 -2.74", "In -6.01 1.16 1.39", "Se -4.04 -0.01 2.69", "Se -4.06 -0.03 -2.73", "In -4.02 -2.33 1.43", "In -4.02 -2.29 -1.37", "Se -1.90 -3.29 2.64", "Se -1.99 -3.43 -2.60"], "landing_from_below": ["K -0.04 2.35 -4.88", "In -1.40 0.83 1.51", "In -1.91 1.05 -1.26", "Se 0.05 -0.05 -2.74", "In -3.94 4.56 1.46", "In -4.03 4.63 -1.33", "Se -1.93 3.33 2.65", "Se -1.97 3.43 -2.53", "In -0.22 -2.06 1.39", "In 0.00 -2.41 -1.43", "In 1.63 1.21 1.47", "In 2.02 1.11 -1.34", "Se 3.81 0.06 2.59", "Se 4.02 0.01 -2.72", "In 0.00 4.67 1.50", "In 0.02 4.67 -1.28", "Se 2.03 3.54 2.74", "Se 2.00 3.49 -2.63", "In -5.90 1.13 1.43", "Se -3.81 0.00 2.62", "Se -3.95 0.00 -2.63", "In -4.01 -2.32 1.41", "In -4.00 -2.34 -1.39", "Se -2.04 -3.51 2.68", "Se -2.04 -3.50 -2.76"], "top_of_the_path": ["K -1.77 2.15 -1.81", "In -1.50 0.99 1.91", "In -1.86 -0.52 -0.49", "Se -0.03 -0.27 -2.56", "In -4.01 4.65 1.09", "In -3.94 4.83 -1.73", "Se -2.01 3.56 2.45", "Se -2.00 4.50 -3.43", "In 0.03 -2.32 1.39", "In 0.21 -2.67 -1.45", "In 1.60 0.98 1.47", "In 1.90 1.08 -1.32", "Se 3.83 0.01 2.65", "Se 3.97 0.06 -2.62", "In -0.04 4.71 1.11", "In -0.07 4.95 -1.72", "Se 1.83 3.44 2.51", "Se 1.90 3.40 -2.66", "In -5.91 1.16 1.50", "Se -3.88 0.00 2.84", "Se -3.89 -0.06 -2.40", "In -4.00 -2.32 1.59", "In -4.11 -2.43 -1.24", "Se -1.94 -3.53 2.72", "Se -2.06 -3.55 -2.54"]}, "run_times": ["relaxation with r²SCAN+rVV10 in our DFT code (4 atoms): 9 s on 8 vCPUs (AMD EPYC).", "starting structures, relaxed by the learned potential PET-MAD-S 1.6 (63 atoms): 28 s on 4 vCPUs (AMD EPYC).", "r²SCAN+rVV10 relaxations in our DFT code, with searches for lower electronic states, 24 runs (63 to 64 atoms): 47 to 657 s each on 16 vCPUs (AMD EPYC, Intel Xeon).", "a search for resting places and paths, by the learned potential PET-MAD-S 1.6 (64 atoms): 862 s on 8 vCPUs (AMD EPYC).", "r²SCAN+rVV10 climbing elastic band in our DFT code, with a search for lower electronic states at its top, 4 runs (64 atoms): 1,438 to 3,362 s each on 16 vCPUs (AMD EPYC, Intel Xeon).", "single points in our DFT code, with searches for lower electronic states, by r²SCAN+rVV10, rev-vdW-DF2, RPBE, 7 runs (1 to 64 atoms): 61 to 955 s each on 16 vCPUs (AMD EPYC, AMD EPYC 9755, Intel Xeon, Intel Xeon 6975P-C).", "HSE06+rVV10 single point in our DFT code, started from r²SCAN+rVV10's, with searches for lower electronic states, 3 runs (64 atoms): 26 to 45 s each on one H100.", "single points in our DFT code, with searches for lower electronic states, by r²SCAN+rVV10 (63 atoms): 111 s on 16 vCPUs (Intel Xeon).", "HSE06+rVV10 single point in our DFT code, started from r²SCAN+rVV10's, with searches for lower electronic states, 2 runs (1 to 63 atoms): 13 to 25 s each on one H200.", "r²SCAN+rVV10 relaxation of the solid metal in our DFT code (1 atoms): 17 s on 8 vCPUs (AMD EPYC)."]}